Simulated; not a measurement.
{"material": "amorphous In₀.₉Er₀.₁O₁.₅ on monolayer WS₂", "family": "amorphous insulators on monolayer channels", "design": {"channel": "WS2", "host": "In", "guest": "Er", "share": 0.1, "nitrogen": 0}, "what": "one periodic stack of amorphous In₀.₉Er₀.₁O₁.₅ and monolayer WS₂, with two interfaces", "formula": "Er5In45W12H8O79S24", "method": "A stack is periodic, with one perfect trigonal prismatic sheet of 12 formula units between the two faces of a film of the insulator. The film was melted and quenched alone by the learned potential PET-MAD, with every mass set to 25 u, and four hydrogens on each face, which extra anions balance (two H₂O in an oxide). Restraints kept it within 21 Å, the anions apart, and each hydrogen on an anion near its face. That potential, with D3's dispersion, laid the sheet on the film and set the stack's height. Then r²SCAN+rVV10 relaxed its atoms for up to about eight steps at Γ, and r²SCAN at one other k-point lined up the sheet and the film's middle by the potentials at their atoms. The insulator's edges are medians over 6 cells of the glass alone, which PET-MAD quenched and r²SCAN relaxed. They are from PBE0 with 1/ε∞ of exact exchange, in one snapshot of PET-MAD's zero-point and 300 K vibrations. The sheet is cut from the 2H crystal, as r²SCAN+rVV10 relaxes that. Its edges are the free sheet's in HSE06, each moved as spin–orbit coupling moves r²SCAN's. The code is our DFT code, but for the crystal, the spin–orbit shifts and the glass's ε∞, which are VASP's.", "check_against_measurements": {"summary": "This method failed its check, against 20 barriers for holes by photoemission on MoS₂ and WS₂ of one or more layers. A change of insulator was 1.31 eV off (root mean square), where 0.5 was allowed and predicting no change gives 1.28. The values were 1.0 eV off, and the worst, one each of TiO₂ and ZnO, 2.5 eV. Three changes of channel on silica were 0.95 eV off, against 0.57. Six conduction edges by internal photoemission were from 0.4 eV too low to 1.4 eV too high. These figures are from before hydrogen was tethered to the anions in the melt. The channel's gap, which the barrier for electrons subtracts, is unchecked, as are the density, the permittivity and the bonds.", "properties": {}}, "known_limit": "Where our DFT code holds a lanthanide's 4f shell in the core, it uses pslibrary's PAW files with an added f projector. That projector was set by agreement with VASP, so a repeat in VASP isn't wholly independent.", "caveats": ["The barriers rest on the dipoles of the film's faces, which the potential and the assumed amount of hydrogen set, and the standard errors leave that out. The potential feels no long-range field, and nothing keeps a film unpolarised. So a stack's barriers are for the film's middle, between faces whose own can differ by 2 eV. An insulator that is grown on a sheet may meet it quite differently, and its screening of the sheet's gap isn't included.", "A stack has a gap if r²SCAN gives it over 0.3 eV at its one k-point. The others are averaged in, and the mean is unsound if they are the majority.", "The learned potential treated Er as Y. DFT has Er with its 4f shell in the core, so the edges leave out any 4f levels.", "By our own rule, a cell is partly crystallised if its cations' strongest Bragg peak is over half a perfect crystal's. Glassy ones have 0.15 to 0.4 of it, and some lie between.", "The hybrid's gaps of these glasses can miss those of real films by about 2 eV either way. Silica's is 9.9 eV against a measured 8.9 (Afanas'ev and Stesmans, 2000).", "The quick quench leaves defects in some films, such as molecules of water, or silicon with under four anions."], "this_stack": {"electron_barrier_ev": -0.577, "hole_barrier_ev": 1.198, "r2scan_gap_at_one_k_point_ev": 1.758}, "mean_of_all_stacks": {"electron_barrier_ev": -0.679, "hole_barrier_ev": 1.299, "percent_with_a_gap": 100.0}, "partly_crystallised": false, "strongest_bragg_peak_of_the_cations": 0.325, "closest_pair_across_without_hydrogen": {"atoms": "S–O", "angstrom": 2.82}, "hydrogens_on_no_anion": 0, "oxygens_with_two_or_more_hydrogens": 1, "quench_ps": 15.3, "structure_from_learned_potential": {"lattice_angstrom": [[10.97, 0.0, 0.0], [-5.485, 9.5, 0.0], [0.0, 0.0, 25.063]], "sites_fractional": [["W", 0.1604, 0.6699, 0.0613], ["S", 0.827, 0.3374, 0.9988], ["S", 0.829, 0.3384, 0.1236], ["W", 0.3281, 0.0058, 0.0613], ["S", 0.9939, 0.6709, 0.9996], ["S", 0.9951, 0.671, 0.1244], ["W", 0.1603, 0.1701, 0.0615], ["S", 0.8277, 0.8358, 0.9995], ["S", 0.8274, 0.8373, 0.1241], ["W", 0.3261, 0.5026, 0.0611], ["S", 0.9935, 0.1694, 0.9987], ["S", 0.9929, 0.1703, 0.1237], ["W", 0.4943, 0.837, 0.061], ["S", 0.1607, 0.5043, 0.9984], ["S", 0.1606, 0.504, 0.1236], ["W", 0.4945, 0.3378, 0.0617], ["S", 0.1611, 0.0034, 0.9996], ["S", 0.1615, 0.005, 0.1241], ["W", 0.6614, 0.6699, 0.0614], ["S", 0.3276, 0.3359, 0.9991], ["S", 0.3268, 0.3368, 0.1238], ["W", 0.827, 0.0029, 0.0612], ["S", 0.494, 0.6698, 0.999], ["S", 0.4938, 0.6695, 0.1229], ["W", 0.6615, 0.172, 0.0618], ["S", 0.3287, 0.8382, 0.9998], ["S", 0.3274, 0.8397, 0.1226], ["W", 0.8281, 0.5043, 0.0618], ["S", 0.4958, 0.172, 0.9995], ["S", 0.4941, 0.1714, 0.124], ["W", 0.9945, 0.837, 0.0619], ["S", 0.6611, 0.5036, 0.9991], ["S", 0.6608, 0.5039, 0.1242], ["W", 0.9942, 0.3375, 0.0609], ["S", 0.6605, 0.0051, 0.9995], ["S", 0.6594, 0.0028, 0.1229], ["O", 0.2827, 0.419, 0.7552], ["Er", 0.0204, 0.9597, 0.3298], ["In", 0.0057, 0.2654, 0.5775], ["In", 0.1591, 0.2247, 0.7199], ["O", 0.098, 0.8652, 0.258], ["In", 0.3318, 0.5539, 0.5594], ["O", 0.3791, 0.9781, 0.6928], ["O", 0.4885, 0.0528, 0.4159], ["O", 0.3956, 0.0125, 0.2756], ["O", 0.2709, 0.8101, 0.4341], ["In", 0.5101, 0.4648, 0.3284], ["O", 0.2269, 0.0062, 0.36], ["O", 0.021, 0.1451, 0.5082], ["In", 0.5227, 0.0913, 0.8594], ["O", 0.8284, 0.9542, 0.8103], ["In", 0.1947, 0.9216, 0.6441], ["O", 0.5399, 0.4037, 0.594], ["O", 0.7035, 0.1681, 0.3225], ["In", 0.9967, 0.1266, 0.8505], ["O", 0.1052, 0.1701, 0.4009], ["O", 0.0538, 0.3156, 0.6635], ["O", 0.1386, 0.1136, 0.7978], ["In", 0.1286, 0.3061, 0.3402], ["O", 0.9502, 0.8842, 0.4533], ["In", 0.3293, 0.1589, 0.2899], ["O", 0.8432, 0.7698, 0.282], ["In", 0.8137, 0.3376, 0.4767], ["O", 0.7477, 0.4092, 0.4096], ["O", 0.2549, 0.3329, 0.554], ["In", 0.6386, 0.2927, 0.2713], ["O", 0.6476, 0.3238, 0.8237], ["In", 0.8276, 0.5957, 0.6744], ["In", 0.4981, 0.705, 0.8459], ["O", 0.8221, 0.0683, 0.5951], ["O", 0.5057, 0.2758, 0.3443], ["O", 0.8237, 0.8376, 0.5618], ["Er", 0.5222, 0.2206, 0.7313], ["O", 0.6393, 0.9111, 0.6799], ["O", 0.1773, 0.7367, 0.6195], ["O", 0.7085, 0.1511, 0.7548], ["O", 0.9793, 0.8124, 0.6834], ["In", 0.34, 0.6448, 0.2974], ["O", 0.3536, 0.5718, 0.6417], ["O", 0.8288, 0.56, 0.5862], ["O", 0.6838, 0.9144, 0.4538], ["O", 0.3827, 0.0737, 0.5929], ["In", 0.9763, 0.8936, 0.762], ["O", 0.505, 0.8441, 0.3345], ["O", 0.5132, 0.9272, 0.5611], ["Er", 0.8374, 0.9149, 0.6485], ["O", 0.8587, 0.7128, 0.8111], ["O", 0.6772, 0.1717, 0.2169], ["In", 0.6631, 0.9363, 0.7619], ["O", 0.5323, 0.6276, 0.2689], ["In", 0.6857, 0.9146, 0.5374], ["O", 0.1367, 0.8481, 0.5235], ["O", 0.288, 0.11, 0.475], ["In", 0.8337, 0.6342, 0.4285], ["O", 0.9844, 0.7471, 0.3724], ["O", 0.1606, 0.7768, 0.8969], ["O", 0.6889, 0.6734, 0.6523], ["O", 0.28, 0.5989, 0.863], ["O", 0.5375, 0.6819, 0.5332], ["In", 0.03, 0.962, 0.5362], ["O", 0.6104, 0.6028, 0.8725], ["In", 0.8222, 0.287, 0.8263], ["O", 0.642, 0.4658, 0.7279], ["O", 0.3265, 0.4755, 0.3341], ["In", 0.8325, 0.1443, 0.2597], ["In", 0.6527, 0.0274, 0.3895], ["In", 0.5292, 0.9615, 0.2368], ["O", 0.0106, 0.9702, 0.8929], ["In", 0.8605, 0.2855, 0.6972], ["O", 0.4874, 0.3464, 0.2505], ["In", 0.6815, 0.8057, 0.3149], ["In", 0.8709, 0.358, 0.3551], ["In", 0.1665, 0.5945, 0.4387], ["O", 0.0296, 0.3232, 0.8548], ["O", 0.3508, 0.2559, 0.6879], ["O", 0.1157, 0.0483, 0.6116], ["Er", 0.4843, 0.5517, 0.7025], ["O", 0.8353, 0.2038, 0.4232], ["In", 0.1595, 0.5609, 0.6629], ["In", 0.3144, 0.8582, 0.7636], ["O", 0.7066, 0.9346, 0.2456], ["In", 0.2019, 0.9976, 0.8495], ["O", 0.9602, 0.0492, 0.7141], ["O", 0.1992, 0.7047, 0.3196], ["In", 0.5367, 0.9984, 0.6385], ["O", 0.9364, 0.4887, 0.667], ["O", 0.9914, 0.3212, 0.2877], ["O", 0.8309, 0.4718, 0.2943], ["O", 0.9533, 0.4124, 0.7675], ["O", 0.6556, 0.2201, 0.6561], ["O", 0.3526, 0.0422, 0.9059], ["In", 0.0327, 0.6301, 0.5574], ["In", 0.9053, 0.0516, 0.4372], ["In", 0.676, 0.3261, 0.5832], ["O", 0.6376, 0.6464, 0.3756], ["O", 0.9774, 0.5652, 0.475], ["In", 0.806, 0.8043, 0.8747], ["In", 0.5238, 0.6046, 0.4511], ["In", 0.234, 0.2758, 0.4705], ["O", 0.073, 0.4435, 0.3832], ["O", 0.6492, 0.8561, 0.9009], ["O", 0.3755, 0.7471, 0.2232], ["In", 0.6757, 0.523, 0.8098], ["O", 0.4837, 0.8837, 0.814], ["In", 0.3468, 0.9067, 0.3544], ["Er", 0.3965, 0.9995, 0.5123], ["In", 0.6754, 0.6158, 0.5673], ["O", 0.1335, 0.8524, 0.7875], ["In", 0.1459, 0.9081, 0.4363], ["O", 0.3984, 0.0791, 0.7944], ["O", 0.1429, 0.1576, 0.2867], ["O", 0.8495, 0.3173, 0.554], ["O", 0.2399, 0.6527, 0.7392], ["O", 0.4242, 0.3882, 0.4273], ["O", 0.5938, 0.2318, 0.5038], ["In", 0.5138, 0.2591, 0.4287], ["O", 0.3037, 0.5335, 0.4698], ["O", 0.7162, 0.1259, 0.8798], ["In", 0.1568, 0.482, 0.7932], ["In", 0.3345, 0.236, 0.6037], ["O", 0.5699, 0.7017, 0.7688], ["O", 0.8339, 0.9909, 0.3524], ["In", 0.9983, 0.6702, 0.2966], ["O", 0.1223, 0.4978, 0.5671], ["O", 0.6841, 0.5753, 0.4843], ["H", 0.4119, 0.708, 0.1971], ["H", 0.1961, 0.8903, 0.2541], ["H", 0.8509, 0.7912, 0.2443], ["H", 0.5567, 0.6132, 0.2334], ["H", 0.2467, 0.5285, 0.8909], ["H", 0.2472, 0.8543, 0.9125], ["H", 0.6773, 0.9551, 0.892], ["H", 0.1885, 0.7126, 0.8821]]}, "structure_after_r2scan": {"lattice_angstrom": [[10.97, 0.0, 0.0], [-5.485, 9.5, 0.0], [0.0, 0.0, 25.063]], "sites_fractional": [["W", 0.1975, 0.6926, 0.0588], ["S", 0.8634, 0.359, 0.9955], ["S", 0.8635, 0.3585, 0.1215], ["W", 0.364, 0.0276, 0.0575], ["S", 0.0307, 0.6919, 0.996], ["S", 0.0309, 0.6923, 0.1215], ["W", 0.1963, 0.1913, 0.0579], ["S", 0.8627, 0.8562, 0.996], ["S", 0.8636, 0.8584, 0.1211], ["W", 0.3625, 0.5242, 0.0584], ["S", 0.0293, 0.1918, 0.9953], ["S", 0.0294, 0.191, 0.1207], ["W", 0.531, 0.8591, 0.058], ["S", 0.196, 0.5252, 0.9961], ["S", 0.1959, 0.5246, 0.121], ["W", 0.53, 0.3588, 0.0579], ["S", 0.1961, 0.0246, 0.9953], ["S", 0.1976, 0.0263, 0.121], ["W", 0.6967, 0.6908, 0.0585], ["S", 0.363, 0.3584, 0.9951], ["S", 0.3628, 0.3576, 0.1208], ["W", 0.863, 0.0246, 0.0579], ["S", 0.5292, 0.6906, 0.996], ["S", 0.5302, 0.6913, 0.1206], ["W", 0.697, 0.1933, 0.0587], ["S", 0.3643, 0.8595, 0.9956], ["S", 0.366, 0.8638, 0.1203], ["W", 0.8642, 0.5253, 0.0587], ["S", 0.5314, 0.1931, 0.9952], ["S", 0.5296, 0.1933, 0.1207], ["W", 0.0308, 0.8587, 0.0586], ["S", 0.6981, 0.5256, 0.9956], ["S", 0.6963, 0.5241, 0.1212], ["W", 0.0293, 0.3582, 0.0584], ["S", 0.6966, 0.0273, 0.9961], ["S", 0.6973, 0.0255, 0.1203], ["O", 0.2924, 0.4385, 0.7486], ["Er", 0.0105, 0.9453, 0.3302], ["In", 0.9945, 0.2554, 0.5722], ["In", 0.1407, 0.2409, 0.7216], ["O", 0.0883, 0.8529, 0.2603], ["In", 0.3164, 0.5503, 0.5645], ["O", 0.3576, 0.9612, 0.6985], ["O", 0.4666, 0.0272, 0.4205], ["O", 0.3797, 0.9873, 0.2763], ["O", 0.2489, 0.7831, 0.4365], ["In", 0.4922, 0.4415, 0.3329], ["O", 0.2133, 0.9856, 0.3619], ["O", 0.0117, 0.1363, 0.5061], ["In", 0.5448, 0.1196, 0.8558], ["O", 0.8252, 0.9568, 0.8076], ["In", 0.1731, 0.9105, 0.649], ["O", 0.5171, 0.388, 0.5945], ["O", 0.6866, 0.1503, 0.3267], ["In", 0.9644, 0.1386, 0.8554], ["O", 0.0933, 0.1527, 0.4009], ["O", 0.0394, 0.3287, 0.6529], ["O", 0.1334, 0.1731, 0.8039], ["In", 0.1146, 0.2917, 0.342], ["O", 0.9363, 0.8707, 0.4541], ["In", 0.3158, 0.1371, 0.2893], ["O", 0.8337, 0.7612, 0.2819], ["In", 0.7988, 0.3271, 0.4778], ["O", 0.7253, 0.3878, 0.41], ["O", 0.2304, 0.3271, 0.5578], ["In", 0.6266, 0.2758, 0.2732], ["O", 0.6895, 0.357, 0.8421], ["In", 0.8065, 0.5935, 0.6786], ["In", 0.5155, 0.7305, 0.8488], ["O", 0.8095, 0.0618, 0.5915], ["O", 0.4886, 0.2507, 0.3445], ["O", 0.8075, 0.8264, 0.5626], ["Er", 0.4896, 0.2163, 0.7195], ["O", 0.6342, 0.9153, 0.6801], ["O", 0.1372, 0.7126, 0.6267], ["O", 0.6961, 0.1668, 0.7539], ["O", 0.9585, 0.8115, 0.6847], ["In", 0.3281, 0.6272, 0.2973], ["O", 0.3304, 0.587, 0.6462], ["O", 0.8101, 0.5464, 0.5926], ["O", 0.6701, 0.8916, 0.4537], ["O", 0.3596, 0.0543, 0.5958], ["In", 0.9621, 0.9041, 0.7608], ["O", 0.4877, 0.8165, 0.3411], ["O", 0.4925, 0.911, 0.5625], ["Er", 0.8272, 0.9153, 0.6466], ["O", 0.8581, 0.7133, 0.806], ["O", 0.6683, 0.1563, 0.2189], ["In", 0.6595, 0.9564, 0.7625], ["O", 0.5201, 0.6028, 0.2719], ["In", 0.6661, 0.8999, 0.5373], ["O", 0.1249, 0.8366, 0.5256], ["O", 0.2733, 0.0981, 0.4777], ["In", 0.812, 0.6152, 0.4268], ["O", 0.9676, 0.7343, 0.3723], ["O", 0.2044, 0.7842, 0.8735], ["O", 0.6736, 0.6733, 0.6526], ["O", 0.3062, 0.5974, 0.8697], ["O", 0.5201, 0.6692, 0.5361], ["In", 0.0133, 0.9483, 0.5348], ["O", 0.6201, 0.6168, 0.8713], ["In", 0.8433, 0.3146, 0.8195], ["O", 0.611, 0.459, 0.7307], ["O", 0.3119, 0.4591, 0.3361], ["In", 0.811, 0.1159, 0.268], ["In", 0.632, 0.0064, 0.3924], ["In", 0.51, 0.9466, 0.23], ["O", 0.0135, 0.9931, 0.8909], ["In", 0.8424, 0.2688, 0.6915], ["O", 0.4738, 0.3259, 0.2509], ["In", 0.6663, 0.7863, 0.3159], ["In", 0.8579, 0.3426, 0.3582], ["In", 0.1464, 0.5672, 0.452], ["O", 0.031, 0.3524, 0.8644], ["O", 0.307, 0.2191, 0.686], ["O", 0.0922, 0.0315, 0.6099], ["Er", 0.4813, 0.5844, 0.704], ["O", 0.8139, 0.1827, 0.4276], ["In", 0.1338, 0.5593, 0.6794], ["In", 0.294, 0.861, 0.7782], ["O", 0.6804, 0.9116, 0.2468], ["In", 0.2286, 0.0766, 0.8446], ["O", 0.9497, 0.0583, 0.71], ["O", 0.184, 0.685, 0.3164], ["In", 0.5079, 0.9795, 0.6405], ["O", 0.9088, 0.4841, 0.6888], ["O", 0.9713, 0.2997, 0.2915], ["O", 0.8163, 0.4561, 0.2974], ["O", 0.9884, 0.3531, 0.7586], ["O", 0.636, 0.2049, 0.6529], ["O", 0.3621, 0.063, 0.8994], ["In", 0.011, 0.6213, 0.5576], ["In", 0.8926, 0.0374, 0.4361], ["In", 0.6588, 0.3156, 0.5823], ["O", 0.6301, 0.6295, 0.3771], ["O", 0.9462, 0.557, 0.4746], ["In", 0.8207, 0.812, 0.8727], ["In", 0.5129, 0.591, 0.452], ["In", 0.2252, 0.2701, 0.4691], ["O", 0.0561, 0.4242, 0.3907], ["O", 0.6685, 0.8722, 0.9025], ["O", 0.3715, 0.7253, 0.2215], ["In", 0.6723, 0.5219, 0.8109], ["O", 0.4849, 0.9063, 0.8171], ["In", 0.3267, 0.8784, 0.3564], ["Er", 0.3761, 0.9838, 0.5144], ["In", 0.6596, 0.6043, 0.5689], ["O", 0.1466, 0.9209, 0.7856], ["In", 0.1287, 0.8854, 0.4371], ["O", 0.4189, 0.1324, 0.7948], ["O", 0.1316, 0.1415, 0.2887], ["O", 0.8513, 0.3297, 0.5563], ["O", 0.2101, 0.6526, 0.7551], ["O", 0.4186, 0.3716, 0.4252], ["O", 0.5791, 0.2118, 0.5064], ["In", 0.4955, 0.2335, 0.4288], ["O", 0.2981, 0.5061, 0.467], ["O", 0.7433, 0.1312, 0.8675], ["In", 0.1747, 0.4784, 0.8032], ["In", 0.3083, 0.2185, 0.6022], ["O", 0.5619, 0.7244, 0.769], ["O", 0.8235, 0.9788, 0.3503], ["In", 0.9835, 0.655, 0.2975], ["O", 0.1255, 0.5202, 0.5388], ["O", 0.6706, 0.5635, 0.4869], ["H", 0.4266, 0.6929, 0.2019], ["H", 0.1858, 0.8745, 0.2572], ["H", 0.8416, 0.7836, 0.2443], ["H", 0.545, 0.5807, 0.2377], ["H", 0.2845, 0.5329, 0.8992], ["H", 0.2646, 0.8735, 0.8929], ["H", 0.6944, 0.9694, 0.8914], ["H", 0.2341, 0.7183, 0.8852]]}, "definitions": "The barrier for holes is the channel's valence edge less the insulator's, and that for electrons is the insulator's conduction edge less the channel's. By our own rule, the glass's valence edge passes over one filled level for every 20 anions, which in oxides usually puts it 0.2 to 0.7 eV under the highest, and with nitrogen can put it further. Its conduction edge passes over up to as many empty levels that are spread over fewer than ten atoms.", "run_times": ["r²SCAN and HSE06 on the channel in our DFT code, 2 runs (3 to 12 atoms): 22 to 28 s each on 16 vCPUs (AMD EPYC, Intel Xeon).", "melt, quench and vibrations of the glass with PET-MAD, 6 runs (115 atoms): 1,859 to 2,438 s each on 4 vCPUs (AMD EPYC).", "r²SCAN relaxation of the glass in our DFT code, 6 runs (115 atoms): 182 to 419 s each on 16 vCPUs (AMD EPYC).", "levels of the glass in our DFT code, once with HSE06 and twice with dielectric-dependent PBE0, 6 runs (115 atoms): 327 to 996 s each on 16 vCPUs (AMD EPYC, Intel Xeon).", "melt and quench of the film with PET-MAD, 16 runs (137 atoms): 881 to 2,602 s each on 4 vCPUs (AMD EPYC, Intel Xeon).", "relaxation of the sheet on the film with PET-MAD and D3, 16 runs (173 atoms): 223 to 581 s each on 4 vCPUs (AMD EPYC, Intel Xeon).", "r²SCAN+rVV10 relaxation of the stack in our DFT code, 16 runs (173 atoms): 62 to 186 s each on 16 vCPUs (AMD EPYC, Intel Xeon)."]}